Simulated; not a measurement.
{"step": "CH3CC(O)CHC* → CH3C* + CCHCO*", "face": "Ru(0001)", "about": "Part of a network of reactions for the thermal atomic layer deposition of Ru on itself. The slab was cut from the crystal at rev-vdW-DF2's lattice (a = 2.711, c = 4.276 Å), and is 6.4 Å thick, with its lowest 50% of atoms held. In rev-vdW-DF2's tests of this slab with Cl, CO and an adatom, a finer k-mesh than the energies' moved an energy of adsorption by up to 0.01 eV (0.5%), a wider cell (where the site was the same) by 0.01 eV (0.6%), and more held layers by 0.07 eV (3.3%), where the percentages are of those energies' mean size.", "method": "Plane-wave PAW DFT in our DFT code. rev-vdW-DF2 made the structures and vibrations, from starts that learned potentials proposed, and r²SCAN+rVV10, optB88-vdW and RPBE are single points on those structures. optB88-vdW is close kin to rev-vdW-DF2, so their agreement shows little, and RPBE has no dispersion, so it binds large fragments too weakly. A star marks what is adsorbed. Each fragment is alone in its cell on a clean face, where a film that grows is crowded and rough. Energies are electronic, with no zero-point energy unless they say so. The slab is Ru64, with its lowest 32 atoms held, in a cell of 1.02 nm² by 22.5 Å, with a dipole correction. Its k-mesh is 2×2 shifted for structures and 3×3 shifted for energies, which are extrapolated from a Gaussian smearing of 0.2 eV. Each energy had a search for lower electronic states. rev-vdW-DF2's also tested for a magnet, and the other methods have spin only where it found one. Wavenumbers are with the slab held still, so by the reduced mass the stretch of a bond to one of its atoms is too low, by up to about half where that atom is much the lighter. Reactants and products are each at their lowest found, and apart, from runs that aren't among those timed here. Atoms count as bonded within 1.22 times the sum of their covalent radii plus 0.1 Å, and hollows of different stacking aren't told apart.", "search": "The learned potential PET-MAD began 18 scans and 40 guesses with the bonds half made, and refined the lowest, which it also tried at 24 other places. Another learned potential climbed from 32 copies of the lowest tops. DFT tried 1 of the lowest paths, and a lower one may exist. Moves between sites and conformers are taken to be faster than the step. One calculator jumped between all these structures, which is the likely cause of any warning on its trajectory's energy.", "known_errors": ["Against 15 barriers of small molecules on Ru, Rh, Ir and NiAl, derived from measurements (three are those of functionals that match molecular beams, one of them RPBE), the mean absolute error was 0.41 eV (46% of the mean size) in rev-vdW-DF2, 0.50 (55%) in r²SCAN+rVV10, 0.35 (39%) in optB88-vdW and 0.16 (18%) in RPBE. On average rev-vdW-DF2 put the 7 from the gas 0.56 eV (77%) too low, the 5 splittings on the surface 0.29 eV (31%) too low and the 3 recombinations 0.28 eV (22%) too high. In rev-vdW-DF2, 29 differences between them of over 0.2 eV (0.87 on average) were 58% off, and 86% had the right sign. So rev-vdW-DF2 missed our pass mark (0.2 eV and 25%, with differences under 50% off and 85% right in sign). RPBE met it. Trends between faces are barely tested. No measured case had a halogen, a precursor or a large ligand, or was on Mo or a silicide.", "A random 162 steps were searched again on PET-MAD alone, about three times as hard and from another seed. In rev-vdW-DF2 its top was over 0.1 eV lower (about 14% of a typical barrier) in 24, and that much higher in 11. Only 10 of the lower ones were converged saddles that lead to the products, and those were at most 0.5 eV lower.", "As a test of the program alone, VASP made r²SCAN+rVV10 single points on the same structures for 1099 steps of smaller fragments without spin. Its barriers differed from our DFT code's by a mean 0.004 eV (0.6% of their mean size), and by at most 0.03."], "outcome": "The top is a saddle that was converged on DFT's forces, with a negative curvature along its mode. DFT relaxations from its two sides gave the structures before and after it. Those could stop at 0.05 eV/Å, so either may be a shelf and no true minimum.", "top_above_the_reactants_eV": {"rev-vdW-DF2": 0.33, "r²SCAN+rVV10": 0.34, "optB88-vdW": 0.38, "RPBE": 0.4, "range": "0.07 eV, 19% of their mean size (0.05 eV without RPBE)"}, "reaction_energy_eV": {"rev-vdW-DF2": -0.8, "r²SCAN+rVV10": -0.89, "optB88-vdW": -0.77, "RPBE": -0.71, "range": "0.18 eV, 23% of their mean size (0.12 eV without RPBE)", "signs": "agree"}, "rates": {"about": "By transition-state theory, at kT/h over the highest in free energy of the top and the two sides, with no tunnelling, diffusion or count of equivalent paths. Where two fragments meet, a constant is per site, and is to be multiplied by both coverages. The adsorbate's atoms vibrate harmonically on a rigid slab, with imaginary modes and those under 50 cm⁻¹ raised to that, which understates the entropy of what is loosely bound.", "°C": [200, 300, 400], "forward": {"rev-vdW-DF2_zero_point_change_to_the_top_eV": -0.07, "rev-vdW-DF2_prefactor_over_the_top_at_300_°C_per_s": "6.0e+12", "log10_rate_constant_per_s": {"rev-vdW-DF2": [9.9, 10.4, 10.8], "r²SCAN+rVV10": [9.8, 10.4, 10.8], "optB88-vdW": [9.4, 10.0, 10.5], "RPBE": [9.1, 9.8, 10.3], "range": [0.8, 0.6, 0.5], "range_without_RPBE": [0.5, 0.4, 0.3]}}, "backward": {"rev-vdW-DF2_zero_point_change_to_the_top_eV": -0.02, "rev-vdW-DF2_prefactor_over_the_top_at_300_°C_per_s": "2.0e+12", "log10_rate_constant_per_s": {"rev-vdW-DF2": [0.4, 2.5, 4.0], "r²SCAN+rVV10": [-0.7, 1.6, 3.2], "optB88-vdW": [0.1, 2.3, 3.8], "RPBE": [0.6, 2.6, 4.1], "range": [1.3, 1.0, 0.9], "range_without_RPBE": [1.1, 0.9, 0.8]}}}, "in_rev-vdW-DF2": {"apart": {"CH3CC(O)CHC*": "C to 3 Ru (×2); C to 1 Ru (×2); H to 1 Ru", "CH3C*": "C to 3 Ru", "CCHCO*": "C to 3 Ru (×2); C to 1 Ru; O to 1 Ru"}, "along_the_path": {"before": {"eV_against_the_top_on_the_structures_mesh": -0.33, "parting_C4–C6_Å": 1.53, "bonded": "C to 3 Ru (×2); C to 1 Ru (×2); H to 1 Ru"}, "top": {"eV_against_the_top_on_the_structures_mesh": 0.0, "parting_C4–C6_Å": 1.92, "bonded": "C to 3 Ru (×2); C to 1 Ru (×3)"}, "after": {"eV_against_the_top_on_the_structures_mesh": -1.01, "parting_C4–C6_Å": 2.71, "bonded": "C to 3 Ru (×3); C to 1 Ru; O to 1 Ru"}}, "at_the_top": {"bonds_to_the_slab_Å": {"C1–Ru(s)": [1.99, 2.0, 2.1], "C2–Ru(s)": [2.23], "C4–Ru(s)": [2.4], "C6–Ru(s)": [2.04, 2.05, 2.11], "C7–Ru(s)": [2.47]}, "own_bonds_Å": {"C1–C2": 1.42, "C2–C4": 1.47, "C4–O5": 1.21, "C4–C6": 1.92, "C6–C7": 1.5, "C7–H9": 1.16}, "bader_charge_e": -1.02, "bader_charges_e": {"C1": -0.47, "C2": -0.09, "C4": 0.89, "O5": -1.08, "C6": -0.46, "C7": -0.02}, "work_function_eV": {"clean": 5.3, "with_it": 5.04}, "d_band_centre_of_the_bonded_atoms_when_clean_eV": -1.46, "largest_move_of_a_slab_atom_Å": 0.12, "wavenumbers_cm-1": "286i 127 140 156 213 268 298 329 351 397 474 477 514 563 656 794 928 954 960 1065 1135 1273 1283 1365 1444 1675 2351 2942 3014 3052", "structure_Å": "C1 0.00 0.00 1.29; C2 -0.79 -0.82 2.15; H3 -1.49 -0.43 2.90; C4 -0.41 -2.23 2.28; O5 -0.70 -3.03 3.13; C6 1.29 -2.35 1.40; C7 2.22 -2.81 2.49; H8 1.76 -3.58 3.13; H9 3.17 -3.31 2.07; H10 2.61 -1.97 3.09; Ru(s) -1.45 -0.83 0.02; Ru(s) 1.39 -0.80 0.10; Ru(s) -0.03 1.60 0.10; Ru(s) -0.06 -3.18 0.11; Ru(s) 2.73 -3.18 0.10"}}, "run_times": ["a search for a fragment's poses with the learned potential PET-MAD (74 atoms): 426 s on 16 vCPUs (AMD EPYC).", "a search for a step's saddles with the learned potential PET-MAD (74 atoms): 636 s on 16 vCPUs (AMD EPYC).", "rev-vdW-DF2 search for a saddle and its ends in our DFT code, with the learned potential PET-MAD choosing the steps (74 atoms): 425 s on 16 vCPUs (AMD EPYC).", "rev-vdW-DF2 relaxation of a slab in our DFT code (64 atoms): 29 s on 16 vCPUs (AMD EPYC).", "rev-vdW-DF2 single point on a slab in our DFT code, with a search for lower electronic states, 3 runs (64 to 74 atoms): 16 to 320 s each on 16 vCPUs (AMD EPYC).", "r²SCAN+rVV10 single point on a slab in our DFT code, with a search for lower electronic states, 2 runs (64 to 74 atoms): 130 to 169 s each on 16 vCPUs (AMD EPYC).", "optB88-vdW single point on a slab in our DFT code, with a search for lower electronic states, 2 runs (64 to 74 atoms): 32 to 67 s each on 16 vCPUs (AMD EPYC).", "RPBE single point on a slab in our DFT code, with a search for lower electronic states, 2 runs (64 to 74 atoms): 24 to 49 s each on 16 vCPUs (AMD EPYC).", "searches for saddles and their ends with a learned potential, and not DFT (74 atoms): 33 s on one shared H100.", "rev-vdW-DF2 force constants of an adsorbate by finite differences in our DFT code, 2 runs (74 atoms): 466 to 535 s each on 16 vCPUs (AMD EPYC)."]}